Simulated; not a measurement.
{"property": "core-level binding energies and their shifts (XPS)", "surface": "α-cristobalite SiO₂(101) with 4.9 single silanols per nm²", "species": "What this step leaves on the surface.", "step": "Ligand swap with a co-reactant, on α-cristobalite SiO₂(101) with 4.9 single silanols per nm²: first WCl₅ binds at O–H and loses Cl as HCl; and in this step AlMe₃ monomer swaps Me for the grafted group's Cl", "equation": "O–WCl₄* + AlMe₃ → O–WMeCl₃* + AlMe₂Cl", "notation": "A star marks what is bound to the surface. The atoms before a grafted atom count the surface's hydrogens that its ligands have taken, and it may be bonded to more. Me is methyl. AlMe₃ arrives as a monomer. Such compounds can form dimers or chains, and the energies leave out what it takes to part those.", "molecules": ["WCl₅, tungsten pentachloride", "AlMe₃, trimethylaluminium (TMA)"], "structure_from": "r²SCAN+rVV10 in our DFT code relaxed it, after a search with a learned potential. In that functional the step's energy is -0.68 eV, where a negative one is downhill. That doesn't show that the step occurs, and the product may have lower forms.", "series": ["Core levels after a step on α-cristobalite SiO₂(101) with 4.9 single silanols per nm²: first MCl₅ binds at O–H and loses Cl as HCl; and in this step AlMe₃ monomer swaps Me for the grafted group's Cl, changing the central atom M"], "slab": "The slab was cut from the bulk crystal, with two sheets of tetrahedra. Its lowest layers are held at the bulk's places, and their cut bonds are capped with H. Its top was annealed with the learned potential PET-MAD-S 1.6, and r²SCAN+rVV10 then chose among several forms. Here its cell has 64 O, 32 Si, 18 H, W, 3 Cl and C in all, on 1.63 nm², which makes 0.61 of the added species per nm².", "definition": "A binding energy is the energy that takes one electron out of that atom's core shell, with the other electrons relaxed and the nuclei held, as in the main line of an X-ray photoelectron spectrum (XPS). It counts from the clean face's vacuum level, with the substrate's own lines held where they are on the clean face, as spectra are aligned in practice. A measured spectrum counts from the sample's Fermi level, and so lies several eV lower, so it's the distances between the lines here, the substrate's included, that compare with one. A shift is this line less the other, so that a positive one is a higher binding energy. Its initial-state part is the change in the depth of the shell's Kohn–Sham level without a hole, and its final-state part is the rest, which is negative where the hole is better screened. Satellites, multiplets and vibrations are left out.", "method": "Plane-wave PAW DFT in VASP 6.6.1, in r²SCAN, HSE06 and PBEsol, all on that one structure, with a cutoff of 450 eV, real-space projectors, Gaussian smearing of 0.05 eV, the Γ point, and the Coulomb kernel cut off across the vacuum. The PAW files are O, Si_GW, H, W_sv_GW, Cl_GW and C. Each energy is the difference of two self-consistent total energies, with and without the hole (ΔSCF). The hole is spherical and has no spin, and the rest of the core is frozen. The runs are spin-polarised, with the total moment held at 1 μB. The electron leaves the slab. Our own classical correction turns the thin slab, with a hole in every cell, into a thick solid with one hole. It treats the hole as a charge in a layered dielectric (after Komsa and Pasquarello, Phys. Rev. Lett. 110, 095505, 2013), whose permittivity is the slab's own answer to a field in r²SCAN. With a hole the bands' fillings are held, with few or no empty bands, so VASP's warnings of too few bands and of their order are expected. The energy is minimised until a step gains under 3 meV, or for at most 21 steps (twice, if those still gain over 30), in PBEsol from the ground state's orbitals, and then in each other functional from the last one's. That aims at the state which grows out of the ground state, though where the hole pulls an empty level down, electrons can drift into it. Charges are Bader's, from critic2, and count the hole's own. They're only a rough guide to a shift, since a hole makes its atom's basin swell, and the border between two atoms of one element moves easily. So a species' gain of Bader electrons overstates what the hole draws from the slab, most of all where its atom is bonded to the surface. A bond here is a distance within about 0.4 Å of the sum of two covalent radii.", "scale": "The calculation gives only differences, so each functional is made to match one measured line of each element, which no shift depends on: W 4f7/2 at 31.4 eV from the Fermi level in tungsten (as given by the X-Ray Data Booklet), with HSE06 made to match r²SCAN on a smaller cell of it; Cl 2p3/2 at 207.39 eV in HCl gas (as given by Beach, 1985); C 1s at 290.84 eV in CH4 gas (as given by Wang and Chong, 2025); O 1s at 539.9 eV in H2O gas (as given by Ozaki et al., 2016); Si 2p3/2 at 107.1 eV in SiH4 gas (our estimate from the 107.3 eV that Ozaki et al., 2016 give for Si 2p, which we take for the doublet's centre).", "known_errors": "Our lab check was on OH, water and small molecules on oxides, half of them on TiO₂. r²SCAN missed 14 measured shifts between two lines of one element in one sample by 0.30 eV on average, or 11% of their mean size (HSE06 by 0.31 eV and PBEsol by 0.29 eV), and by 1.1 at most, and had the right sign in 14 of the 14 of 0.2 eV or more. It missed 4 distances between lines of unlike elements by 0.34 eV on average, or 0.16% (HSE06 by 0.26 eV and PBEsol by 0.53 eV), and by 0.5 at most. That met our own marks. It had no case like this one, with such a species on this sort of substrate, so these values' errors may be larger. A transition metal's own line in a compound is less sure: r²SCAN missed 6 measured shifts of Ti, Cr, Fe and Co between gases by 0.45 eV on average, or 18% (HSE06 by 0.30 eV). The scale of W is set in a metallic crystal, and carries over to other materials less well. On such scales r²SCAN's binding energies of gases were off from measurements by -0.1 to +0.1 eV for Sn, -1.2 to -0.3 eV for Ti, -1.1 to -0.3 eV for Cr, +0.3 to +0.4 eV for Fe and +0.2 to +0.9 eV for Co (at most 0.3%), and no other element was tested. A distance between such a line and another element's has that error too, and shifts between like compounds should be surer. On the molecules by which we chose the PAW files, r²SCAN's shifts differed on average from those of all-electron PySCF, whose whole core relaxes, by 0.07 eV for W (1%; 4 molecules; 0.03 eV in the final-state part alone), 0.09 eV for Cl (3%; 7 molecules; 0.03 eV in the final-state part alone), 0.05 eV for C (1%; 10 molecules; 0.03 eV in the final-state part alone), 0.03 eV for O (2%; 8 molecules; 0.05 eV in the final-state part alone) and 0.18 eV for Si (7%; 6 molecules; 0.11 eV in the final-state part alone). In tests on a few insulators and semiconductors, a line moved by 0.03 eV on average and 0.16 at most with the holes twice as far apart, at the same coverage (21 holes, in PBEsol); by 0.03 eV on average and 0.10 at most with a thicker slab (9 holes, in PBEsol); by 0.01 eV on average and 0.08 at most with a finer k-mesh (15 holes, in PBEsol); by 0.03 eV on average and 0.13 at most with a cutoff of 600 eV and exact projectors (9 holes, in r²SCAN). Between our thin slabs of one compound, the distance of the substrate's own lines from each other varies by up to about 0.4 eV (0.7 in SrTiO₃). No shift of a surface species from a free molecule was checked against measurements, and such a one also has the error of the face's vacuum level. The lines are for this coverage, and include the field of the species in the other cells. In three PBEsol tests outside metals, a quarter of the coverage moved a line by 0.14 to 0.37 eV, or 14 to 27% of the species' change to the vacuum level. A line also depends on its structure: bonds 0.02 Å shorter moved one molecule's Hf 4f by 0.22 eV.", "substrate": {"about": "Its own lines are of a hole on one atom near the clean slab's middle, which is only 4 Å under its outermost atoms, moved by their initial-state shifts to the mean of that element's atoms there.", "binding_energy_eV": {"Si 2p3/2": {"r²SCAN": 108.64, "HSE06": 108.69, "PBEsol": 108.4}, "O 1s": {"r²SCAN": 537.97, "HSE06": 537.95, "PBEsol": 537.94}}, "electronic_permittivity_in_the_slab's_middle_in_r²SCAN": 2.2, "change_of_the_vacuum_level_from_the_clean_face's_in_r²SCAN_eV": 0.19}, "lines": [{"line": "W 4f7/2", "atom": "W1", "which_is": "W in CH3Cl3W, bonded to C and 3 Cl, and to O of the surface", "atoms_like_it_with_itself": 1, "bond_lengths_ang": {"C": [2.08], "Cl": [2.28, 2.32, 2.36], "surface O": [1.85]}, "height_over_the_clean_face's_outermost_heavy_atom_ang": 1.4, "doubt": "The atom has a moment, so its measured line is split by the hole's spin, and this is only about the mean of those parts.", "binding_energy_eV": {"r²SCAN": 40.54, "HSE06": 40.82, "PBEsol": 40.08}, "shifts": [{"from": "free WF6's W bonded to 6 F", "eV": {"r²SCAN": -5.33, "HSE06": -5.63, "PBEsol": -5.11}, "initial-state_part_in_r²SCAN_eV": -3.52, "final-state_part_in_r²SCAN_eV": -1.81}], "in_r²SCAN": {"bader_charge_without_and_with_the_hole_e": [2.3, 2.07], "species'_gain_of_bader_electrons_with_the_hole": 0.32, "moment_without_and_with_the_hole_muB": [0.85, 0.83], "correction_for_the_hole's_images_already_included_eV": 2.2}}, {"line": "Cl 2p3/2", "atom": "Cl2", "which_is": "Cl in CH3Cl3W, bonded to W", "atoms_like_it_with_itself": 3, "bond_lengths_ang": {"W": [2.36]}, "hydrogen_bonds": ["accepted from O, 2.08 Å from the H"], "height_over_the_clean_face's_outermost_heavy_atom_ang": 1.7, "binding_energy_eV": {"r²SCAN": 204.45, "HSE06": 204.5, "PBEsol": 204.46}, "shifts": [{"from": "free HCl's Cl bonded to H", "eV": {"r²SCAN": -2.93, "HSE06": -2.89, "PBEsol": -2.93}, "initial-state_part_in_r²SCAN_eV": -0.57, "final-state_part_in_r²SCAN_eV": -2.36}], "in_r²SCAN": {"bader_charge_without_and_with_the_hole_e": [-0.57, 0.07], "species'_gain_of_bader_electrons_with_the_hole": 0.15, "range_of_the_like_atoms'_initial-state_shifts_from_this_one_eV": [-0.2, 0.34], "correction_for_the_hole's_images_already_included_eV": 2.2}}, {"line": "C 1s", "atom": "C3", "which_is": "C in CH3Cl3W, bonded to 3 H and W", "atoms_like_it_with_itself": 1, "bond_lengths_ang": {"H": [1.09, 1.09, 1.1], "W": [2.08]}, "height_over_the_clean_face's_outermost_heavy_atom_ang": 2.6, "binding_energy_eV": {"r²SCAN": 289.52, "HSE06": 289.62, "PBEsol": 289.49}, "shifts": [{"from": "free AlMe3's C bonded to 3 H and Al", "eV": {"r²SCAN": 0.07, "HSE06": 0.14, "PBEsol": -0.05}, "initial-state_part_in_r²SCAN_eV": 1.19, "final-state_part_in_r²SCAN_eV": -1.12}], "in_r²SCAN": {"bader_charge_without_and_with_the_hole_e": [-0.39, -1.2], "species'_gain_of_bader_electrons_with_the_hole": 0.16, "correction_for_the_hole's_images_already_included_eV": 2.27}}, {"line": "O 1s", "atom": "O4", "which_is": "surface O bonded to Si, and to W of the species", "atoms_like_it_with_itself": 1, "bond_lengths_ang": {"Si": [1.65], "species W": [1.85]}, "height_over_the_clean_face's_outermost_heavy_atom_ang": -0.3, "binding_energy_eV": {"r²SCAN": 537.81, "HSE06": 537.81, "PBEsol": 537.82}, "shifts": [{"from": "the substrate's own line", "eV": {"r²SCAN": -0.16, "HSE06": -0.14, "PBEsol": -0.12}, "initial-state_part_in_r²SCAN_eV": 0.9, "final-state_part_in_r²SCAN_eV": -1.06}], "in_r²SCAN": {"bader_charge_without_and_with_the_hole_e": [-1.31, -0.8], "correction_for_the_hole's_images_already_included_eV": 2.12}}], "agreement_of_the_functionals": {"shifts_whose_sign_they_agree_on": 3, "shifts_whose_sign_they_disagree_on": 0, "other_shifts_within_0.1_eV_of_zero_in_one_or_more": 1, "their_mean_span": "0.20 eV, or 9% of the shifts' mean size"}, "clean_face's_top_atoms'_binding_energies_in_r²SCAN_eV": ["O bonded to H and Si, 0.3 Å deep: 538.52", "O bonded to 2 Si, 1.3 Å deep: 538.13", "O bonded to 2 Si, 1.9 Å deep: 538.04", "O bonded to 2 Si, 2.9 Å deep: 537.98"], "structure": {"about": "In Å, with z along the outward normal. The atoms with lines are numbered, and the rest of the species and the slab's nearest atoms follow.", "cell_ang": [[12.857, 0.0, 0.0], [-2.052, 12.692, 0.0], [0.0, 0.0, 22.0]], "atoms": ["W1 0.00 0.00 0.00", "Cl2 0.35 2.31 0.33", "C3 -1.67 0.04 1.24", "O4 -0.81 0.22 -1.64", "Cl -0.25 -2.30 -0.18", "Cl 1.72 -0.38 1.45", "H -2.46 -0.60 0.83", "H -1.37 -0.40 2.19", "H -2.04 1.05 1.41", "Si -1.23 -0.34 -3.14", "H -1.01 3.38 -0.81", "O -0.80 0.81 -4.19", "O -0.41 -1.69 -3.40", "O 2.21 0.36 -1.47", "O -2.79 -0.70 -3.26", "H 2.65 -0.50 -1.40", "O -1.64 3.89 -1.35", "O 1.24 2.14 -3.11", "O -1.59 -4.04 -2.71", "Si 0.06 2.19 -4.22", "O 2.80 -2.74 -1.71"]}, "run_times": ["the ground state of a slab in VASP, in PBEsol and then r²SCAN and then HSE06, with its answer to a field (119 atoms): 2,276 s on 16 vCPUs (Intel Xeon).", "a core hole of a slab in VASP, in PBEsol and then r²SCAN and then HSE06, 4 runs (119 atoms): 1,590 to 2,013 s each on 16 vCPUs (AMD EPYC, Intel Xeon)."]}